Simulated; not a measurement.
{"formula": "MgRh2Al10", "space_group": "Cmcm", "property": "optical response and colour of a metal", "method": {"name": "r²SCAN", "program": "dft", "known_error": "In our tests on 21 metals, its reflectance near 633 nm missed the measured one by 4 percentage points in the median, but by 19 to 28 in copper, TiN and AuAl₂, and in an earlier test by 38 in VN."}, "notes": ["The spectrum is that of independent particles, without local fields or spin–orbit coupling. The free electrons' damping isn't calculated, but taken as 0.1 eV. The transitions between bands are smeared by 0.1 eV, and their lifetimes, which would smooth peaks and dips, are left out.", "A reflectance is a flat surface's at normal incidence, and the colour is that of its mirror reflection in daylight. They and ε are means over polarisations. The film is free-standing and has that mean ε, and the sunlight is AM1.5G. The sphere is far smaller than the wavelength, and a value for a range is a mean over photon energy.", "The lowest plasmon is taken as the first energy at which ε₁ rises through zero with an ε₂ under 2, or under 5 if that zero is sharp. The strongest peak of energy loss can lie far higher. Over 8 eV ε₁ often grazes zero, so the plasmon can be many eV wide, and another zero could have counted. Its energy hasn't been tested against measurement."], "values": {"unscreened_plasma_energy_of_free_electrons_eV": 3.01, "least_unscreened_plasma_energy_over_polarisations_eV": 2.54, "polarisation_of_plasmon_and_onset": "along a", "lowest_plasmon_eV": 16.98, "interband_onset_eV": null, "reflectance_percent": {"450 nm": 66, "550 nm": 66, "633 nm": 64, "650 nm": 63}, "permittivity_at_633_nm": {"ε1": 0.76, "ε2": 40}, "interband_ε2": {"0.5 eV": 66, "0.75 eV": 66, "1 eV": 54, "1.25 eV": 43, "1.5 eV": 41, "2 eV": 40, "3 eV": 20, "5 eV": 8.0}, "colour_CIELAB": {"L*": 85, "a*": -1, "b*": -1, "C*": 1}, "sunlight_absorbed_by_an_opaque_piece_percent": 35, "daylight_through_a_10_nm_film_percent": 10, "width_of_hyperbolic_range_eV": 0.0, "absorption_of_a_small_sphere_in_water_um2_per_um3": {"400 to 700 nm": 8.9, "700 to 1350 nm": 3.1}, "mean_interband_ε2_from_800_to_2500_nm": 54}, "structure": {"cell": {"a": 9.05, "b": 10.128, "c": 9}, "sites": [["Mg", "4c", 0, 0.1278, 0.25], ["Rh", "8d", 0.25, 0.25, 0], ["Al", "8e", 0.2264, 0, 0], ["Al", "8f", 0, 0.1498, 0.5991], ["Al", "8f", 0, 0.3768, 0.0514], ["Al", "8g", 0.1476, 0.6259, 0.25], ["Al", "8g", 0.2197, 0.3634, 0.25]], "relaxed_in": "r²SCAN", "starting_structure": "a calculated one from the Alexandria database"}, "ground_state": {"method": "r²SCAN", "program": "dft", "energy_above_hull_meV_per_atom": 17, "magnetic_order": "none"}, "notes_on_the_results": {"notes": ["The free electrons' plasma energy is 3.01 eV (3.2 along a, 2.5 along b and 3.2 along c). The plasmon is given for light polarised along a, where the crystal conducts best. That polarisation's ε₁ first rises through zero at 0.46 eV, but with an ε₂ of 70 that is too damped to count as a plasmon. The lowest zero that is sharp, or has little loss, is the plasmon at 16.98 eV.", "For light polarised along a, the ε₂ of the transitions between bands is already over 1 at 0.3 eV, the lowest energy that is looked at, so no onset is given. A clear window, in which it stays under 1 just above the plasmon, is looked for only where the plasmon lies under 5 eV.", "At 633 nm, by axis, ε is 2.6 + 41i along a, 1.9 + 37i along b and −2.2 + 43i along c. Depending on the polarisation, it reflects 64% along a, 62% along b and 66% along c, a contrast of 4 points.", "The absorption of a small sphere of it in water has no strong, clear peak between 0.5 and 5 eV, but rises to 60 μm² per μm³ by 5 eV. The sphere's plasmon needs ε₁ near −3.5 and a small ε₂.", "From 0.3 eV, the lowest energy that is looked at, to 0.48 eV, ε₁ is negative for one polarisation and positive for another, and that is the widest of several such stretches. But to count as hyperbolic it has to be larger in size than ε₂ in both, and no such range is 0.05 eV wide. Within that stretch it comes nearest at 0.36 eV, where ε is −22 + 91i along a, 21 + 78i along b and −15 + 104i along c."]}, "run_times": {"this_property": ["r²SCAN single point with independent-particle optics (26 atoms, 150 k-points, 75-point k-mesh for the optics, 220 bands, k·p interpolation between the k-points): 65 s on 16 vCPUs (AMD EPYC)."]}}